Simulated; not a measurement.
{"formula": "Mn3CrO8", "space_group": "P6_3mc", "property": "piezoelectric response", "method": {"name": "r²SCAN+U (U = 1.7 eV on Mn and 1 eV on Cr), from the Berry phases and stresses of strained cells, the Born charges and the vibrations at Γ, at 0 K, with those charges from Berry phases, and with the electronic permittivity in HSE06, in its magnetic order", "program": "dft", "known_error": "In our tests of r²SCAN on three crystals like wurtzite, d₃₃ was 2 to 20% from the measured one, and a soft crystal's coefficients, or those whose electrons' and atoms' parts largely cancel, can be much further off; none of those tests was on a magnet."}, "notes": ["Perturbation theory here doesn't take r²SCAN with spin, so the electronic permittivity, on which k² and g rest in part, is HSE06's. In our tests HSE06's electronic permittivity was 5% below the measured one in MnO, and 7 to 25% below PBEsol+U's in four oxides.", "The coefficients are the independent ones of one domain, in Voigt's notation, with x along a and y in the plane of a and b. e is for a held strain, and d for a free crystal. Both change sign in the inverted crystal.", "The remaining notes are on the crystal's structure and ground state.", "In our tests on oxides, the gap in r²SCAN with a U missed measured ones by 0.5 eV on average, and was about as often too wide as too narrow.", "r²SCAN+U can choose the wrong magnetic order, or give one to a crystal that really has none."], "caution": "Some of these results are doubtful; see the notes after them.", "structure": {"cell": {"a": 5.674, "c": 8.724}, "sites": [["Mn", "6c", 0.168, 0.832, 0], ["Cr", "2b", "1/3", "2/3", 0.2797], ["O", "2a", 0, 0, 0.1059], ["O", "2b", "1/3", "2/3", 0.8894], ["O", "6c", 0.168, 0.832, 0.3889], ["O", "6c", 0.479, 0.521, 0.1268]], "relaxed_in": "r²SCAN+U (U = 1.7 eV on Mn and 1 eV on Cr)", "starting_structure": "a calculated one from the Materials Project"}, "values": {"largest_longitudinal_e_C_per_m2": 0.37, "largest_longitudinal_d_pC_per_N": 3.6, "largest_shear_d_pC_per_N": 9.9, "size_of_hydrostatic_d_pC_per_N": 1.1, "largest_longitudinal_g_mV_m_per_N": 20.3, "largest_thickness_coupling_k2_percent": 0.3, "largest_shear_thickness_coupling_k2_percent": 3.0, "largest_clamped_film_e31f_C_per_m2": 0.74, "largest_harvesting_figure_GPa": 3.1, "e_C_per_m2": {"e15": -0.6, "e31": 0.15, "e33": 0.2}, "d_pC_per_N": {"d15": -9.9, "d31": 0.2, "d33": 0.7}, "elastic_constants_GPa": {"C11": 304, "C12": 104, "C13": 93.3, "C33": 228, "C44": 60.1}}, "ground_state": {"method": "r²SCAN+U", "program": "dft", "energy_above_hull_meV_per_atom": 63, "magnetic_order": "ferromagnetic"}, "notes_on_the_results": {"notes": ["The longitudinal e is largest in size along any direction 58° from c, at −0.37 C/m². Of that, −0.17 comes from the electrons with the atoms held, and −0.20 from the atoms' shifts, to which the vibration at 500 cm⁻¹ (93% O, by kinetic energy) gives −0.32.", "A plate's most nearly longitudinal thickness vibration has a coupling k² of up to 0.3%, with the plate's normal along any direction 52° from c. Along it, the static permittivity with the cell held is 19.5, and the stiffness against stretching is 251 GPa. A shear thickness vibration's k² is up to 3.0%, with the normal along any direction normal to c. Its motion is along (x, y, z) = (0.00, 0.00, 1.00) if the normal lies along x, with an e of 0.60 C/m² in size and a stiffness at zero field of 60.1 GPa. The static permittivity along that normal is 21.4.", "In a film that its substrate holds in the plane, the transverse coefficient e₃₁,f, which is the charge on its faces for a stretch in the plane, is up to 0.74 C/m² in size, with the film's normal along any direction 55° from c. With that normal, e₃₁,f is +0.74 C/m² for a stretch along (x, y, z) = (−0.58, 0.00, 0.82) if the normal lies between x and z, against +0.24 for one across that. Of the +0.74, +0.41 comes from the electrons with the atoms held, and +0.33 from the atoms' shifts, to which the vibration at 500 cm⁻¹ (93% O, by kinetic energy) gives +0.48. The harvesting figure e₃₁,f²/ε is up to 3.1 GPa, with the normal along any direction 53° from c, where e₃₁,f is 0.73 C/m² in size and the film's relative permittivity is 19.6.", "In size, the largest longitudinal d is 3.6 pC/N, along any direction 56° from c. The largest voltage coefficient g of a plate with electrodes on its faces, which is d over the free crystal's permittivity, both along its normal, is 20.3 mV m/N, along any direction 54° from c. The largest shear coefficient of any cut is 9.9 pC/N in size, with the field along any direction normal to c, and the shear in a plane that contains the field. The hydrostatic coefficient, which is the polarisation that an equal pressure on all sides gives, is 1.1 pC/N in size. For a field along the polar axis, in whichever sense gives the larger result, the least of the three principal strain coefficients is 0.2 pC/N. That is no further from zero than its error of 0.8 pC/N, so its sign isn't settled.", "For comparison, the crystal was relaxed again and calculated wholly in PBEsol, with a U of 2.8 eV on Cr and 3.9 eV on Mn. Its volume there is 0.6% larger. Its gap on the k-mesh is then 0.42 eV. That gives a largest longitudinal e of 0.26 C/m² and d of 2.8 pC/N. That relaxation, and any run in PBEsol with phonons or Berry phases, count in this record's times, but not in its values."]}, "run_times": {"this_property": ["r²SCAN+U finite-difference Γ-point phonons with their ground state (24 atoms, 245 k-points, spin-polarised): 26 min on 16 vCPUs (Intel Xeon).", "r²SCAN+U single point with Berry-phase polarisation, 24 runs (24 atoms, spin-polarised): from 28 s to 3.1 min (both of those: 245 k-points) on 16 vCPUs, summing to 35 min.", "HSE06 single point (24 atoms, 48 k-points, spin-polarised): 3.7 min on 16 vCPUs (Intel Xeon).", "HSE06 DFPT permittivity and Born charges with their ground state (24 atoms, 48 k-points, further k-points of its own for the field's response, spin-polarised): 8.3 min on 32 vCPUs (Intel Xeon).", "PBEsol+U single point, 16 runs (24 atoms, spin-polarised): from 17 s (48 k-points, light settings) to 2.5 min (288 k-points) on 4 vCPUs (Intel Xeon), summing to 14 min.", "PBEsol+U search for the lowest filling of the orbitals, 2 runs (24 atoms, 18 k-points, spin-polarised, light settings): 39 s to 3.4 min each on 4 vCPUs (Intel Xeon).", "PBEsol+U relaxation (24 atoms, 100 k-points, spin-polarised, 5 steps): 49 s on 16 vCPUs (Intel Xeon).", "PBEsol+U single point with band energies, 2 runs (24 atoms, 245 k-points, spin-polarised): 26 s (bands at 67 k-points) and 59 s (bands at 41 k-points) on 16 vCPUs (Intel Xeon).", "PBEsol+U DFPT Γ-point phonons, permittivity and Born charges with their ground state (24 atoms, 245 k-points, further k-points of its own for the field's response, spin-polarised): 8.8 min on 16 vCPUs (Intel Xeon).", "PBEsol+U single point with Berry-phase polarisation, 5 runs (24 atoms, 384 k-points, spin-polarised): 25 s to 1.8 min each on 16 vCPUs (Intel Xeon), summing to 4.7 min.", "Together these used 27 vCPU-hours."]}}